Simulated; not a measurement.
{"formula": "Y3NbRu4", "space_group": "P4/mmm", "property": "Mössbauer parameters", "of": {"nucleus": "99Ru"}, "method": {"name": "r²SCAN", "program": "dft", "known_error": "In our tests its isomer shifts missed 11 measured ones by 0.06 mm/s on average, of a range of 1.9."}, "notes": ["The parameters are for atoms at rest. Velocities are for the γ ray of 89.4 keV. The coupling is eQVzz, for the excited level's tabulated quadrupole moment Q of +231 mb (Stone, IAEA, INDC(NDS)-0833, 2021). A site's number counts its element's sites in the structure's order.", "The isomer shift is against Ru metal, from the density at the nucleus by a straight line that is fitted to the measured shifts of 11 sites. Four of those are complex ions, which we calculated in salts of our own choice. We haven't compared this nucleus's calculated couplings with measured ones."], "values": {"sites": {"Ru1": {"isomer_shift_mm_per_s": -0.14, "quadrupole_coupling_mm_per_s": 0.23, "Vzz_1e21_V_per_m2": 3.02, "asymmetry": 0, "Vzz_axis": "along c"}, "Ru2": {"isomer_shift_mm_per_s": -0.1, "quadrupole_coupling_mm_per_s": -0.23, "Vzz_1e21_V_per_m2": -2.92, "asymmetry": 0, "Vzz_axis": "along c (towards a neighbouring Ru)"}}, "mean_isomer_shift_mm_per_s": -0.12}, "structure": {"cell": {"a": 3.301, "c": 13.593}, "sites": [["Y", "1a", 0, 0, 0], ["Y", "2g", 0, 0, 0.2519], ["Nb", "1b", 0, 0, 0.5], ["Ru", "2h", 0.5, 0.5, 0.1287], ["Ru", "2h", 0.5, 0.5, 0.393]], "relaxed_in": "r²SCAN", "starting_structure": "a calculated one from the Alexandria database"}, "ground_state": {"method": "r²SCAN", "program": "dft", "energy_above_hull_meV_per_atom": 31, "magnetic_order": "none"}, "notes_on_the_results": {"notes": ["By Löwdin's projections, Ru1's d orbitals hold 7.57 electrons, and dxy + dx²−y² − (dxz + dyz)/2 − dz² is +0.02, with z along the axis of Vzz; Ru2's d orbitals hold 7.39 electrons, and dxy + dx²−y² − (dxz + dyz)/2 − dz² is −0.05, with z along the axis of Vzz. These counts move charge from anions to cations, so they compare only between sites with like neighbours, and to about 0.03 electron. A positive imbalance makes Vzz more positive, but uneven p orbitals, which aren't counted, often outweigh it."]}, "run_times": {"this_property": ["r²SCAN single point with electric field gradients (8 atoms, 2,592 k-points): 9 s on 16 vCPUs (AMD EPYC).", "r²SCAN single point with electric field gradients (8 atoms, 1,350 k-points): 29 s on 4 vCPUs (AMD EPYC).", "r²SCAN single point (8 atoms, 576 k-points): 22 s on 4 vCPUs (AMD EPYC).", "Together these used 5.8 vCPU-minutes."]}}